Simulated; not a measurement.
{"formula": "YPd2Sn", "space_group": "Fm-3m", "property": "surface energy and work function", "of": {"face": "(1 1 0)", "termination": "YPd2Sn, with YPd2Sn at 2.39 Å beneath it as cut"}, "method": {"name": "r²SCAN on a slab", "program": "dft", "known_error": "In our r²SCAN tests, work functions were 0.2 eV too low on average and up to 0.7 (37 faces of 16 crystals), and five elements' mean surface energies within 21% of measurement; compounds' are untested."}, "notes": ["The surface stress is rough: in our test on one face of a metal, it went from 0.8 to 1.9 N/m with the mesh and the thickness.", "The cut breaks 12.4 Pd–Pd (3.38 Å), 12.4 Pd–Sn (2.92 Å), 12.4 Y–Pd (2.92 Å) and 12.4 Y–Sn (3.38 Å) bonds per nm², for the two new faces together.", "The slab is bare and stoichiometric. A learned potential (PET-OMat) chose its cut and starting positions, from which r²SCAN relaxed it. A reconstruction may have been missed, and no other thickness was tried.", "The values leave out spin–orbit coupling.", "The remaining notes are on the crystal's structure and ground state.", "A real form can lie above another if it is made at high pressure or temperature. DFT can also misrank two forms, as r²SCAN puts rutile above anatase, and hcp Co above bcc."], "caution": "The crystal's structure or ground state is in some doubt; see the notes after the results.", "structure": {"cell": {"a": 6.752}, "sites": [["Y", "4a", 0, 0, 0], ["Pd", "8c", 0.25, 0.25, 0.25], ["Sn", "4b", 0.5, 0.5, 0.5]], "relaxed_in": "r²SCAN", "starting_structure": "a measured one from the Crystallography Open Database", "slab": {"atoms": 28, "thickness_A": 16.7, "surface_cell": {"a": 4.77, "b": 6.75, "gamma": 90.0}}}, "values": {"surface_energy_J_per_m2": 1.05, "work_function_eV": 3.45, "tensile_surface_stress_averaged_over_directions_N_per_m": 2.8, "outer_atoms_move_out_from_slab_middle_A": {"Y": 0.23, "Pd": -0.13, "Sn": 0.02}}, "ground_state": {"method": "r²SCAN", "program": "dft", "energy_above_hull_meV_per_atom": 27, "magnetic_order": "none"}, "notes_on_the_results": {"notes": ["The remaining notes are on the crystal's structure and ground state.", "The crystal lies 27 meV per atom above another structure of this formula, one built by analogy with a form of YPt₂Sn, in space group P6_3/mmc."]}, "run_times": {"this_property": ["The learned potential PET-OMat, first guess at the structure, which DFT may not use (4 atoms): 8 s on 4 vCPUs (Intel Xeon).", "The learned potential PET-OMat, screening and relaxations of candidate slabs, 3 runs (at most 112 atoms): from 32 s (1 face) to 75 s (8 faces) on 16 vCPUs, summing to 2.4 min.", "r²SCAN relaxation in a fixed cell, 6 runs (cell with vacuum): from 20 s (20 atoms, 64 k-points, 4 steps) to 92 s (40 atoms, 32 k-points, 7 steps) on 16 vCPUs (AMD EPYC), summing to 4.7 min.", "r²SCAN single point, 6 runs: from 32 s (4 atoms, 2,448 k-points) to 5.0 min (28 atoms, 96 k-points, cell with vacuum) on 4 vCPUs, summing to 9.8 min.", "r²SCAN single point, 5 runs (cell with vacuum): from 22 s (16 atoms, 144 k-points) to 74 s (40 atoms, 72 k-points) on 16 vCPUs (AMD EPYC), summing to 3.7 min.", "Together these used 3.5 vCPU-hours.", "These runs were for 6 cuts of its faces together."]}}